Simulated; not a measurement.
{"formula": "Ti2RuGa2", "space_group": "P4/mbm", "property": "relaxed structure and formation energy", "method": {"name": "r²SCAN", "program": "dft", "known_error": "On alloys and other crystals with few anions or none in our tests, it missed measured formation enthalpies by 0.05 eV per atom and volumes by 1.5% on average. Its competing phases and elements may have used any of our builds. Put on one zero, their energies agreed within 0.13 meV per atom in nine of ten, but about one magnetic run in fifty ended in another state."}, "notes": ["A learned potential took the relaxation's first steps, and DFT finished it. No distortion of lower symmetry was looked for, except any that an order of spins or orbitals brings, so the crystal may be unstable against one.", "The hull is built from a list of measured and predicted phases of these elements, in the same method. Most of those were relaxed by a learned potential and then loosely by DFT, which in a few left the potential's cell as it was.", "In our tests the cohesive energies of 22 transition metals missed by 0.4 eV per atom on average, and a compound carries its elements' errors in proportion.", "The states at the Fermi level are averaged over about 0.1 eV.", "The formation energy is relative to ω-Ti (lower in r²SCAN than its usual form), hcp Ru and α-Ga.", "Our list of phases has no other structure of this formula, so none was compared."], "structure": {"cell": {"a": 6.583, "c": 3.475}, "sites": [["Ti", "4g", 0.1704, 0.6704, 0], ["Ru", "2b", 0, 0, 0.5], ["Ga", "4h", 0.3675, 0.8675, 0.5]], "relaxed_in": "r²SCAN", "before_relaxation": {"source": "a calculated one from the Alexandria database", "space_group": "P4/mbm", "cell": {"a": 6.63, "c": 3.497}, "sites": [["Ti", "4g", 0.17, 0.67, 0], ["Ru", "2b", 0, 0, 0.5], ["Ga", "4h", 0.367, 0.867, 0.5]]}}, "values": {"formation_energy_eV_per_atom": -0.536, "energy_above_hull_meV_per_atom": 89, "cohesive_energy_eV_per_atom": 4.8, "band_gap_eV": 0.0, "states_at_fermi_level_per_eV_per_atom": 0.18, "unenhanced_sommerfeld_coefficient_mJ_per_K2_per_mol_of_atoms": 0.41, "density_g_per_cm3": 7.42, "volume_Å3_per_atom": 15.06, "magnetic_order": "none", "dimensions_of_bonding": 3, "is_polar": false, "nearest_neighbours_Å": {"Ga–Ga": 2.47, "Ti–Ga": 2.53, "Ru–Ga": 2.57}, "neighbours": {"Ti": "6 Ga (2 at 2.53 and 4 at 2.66 Å), 4 Ru at 3.00 Å and 7 Ti (1 at 3.17, 4 at 3.45 and 2 at 3.47 Å)", "Ru": "4 Ga at 2.57 Å and 8 Ti at 3.00 Å [distorted cuboctahedron]", "Ga": "1 Ga at 2.47 Å, 6 Ti (2 at 2.53 and 4 at 2.66 Å) and 2 Ru at 2.57 Å"}, "shortest_distances_of_other_pairs_Å": {"Ru–Ru": 3.47}, "lowest_mixture_of_other_formulas": [{"formula": "TiGa2", "space_group": "I4_1/amd", "share_of_atoms": 0.6, "formation_energy_eV_per_atom": -0.483, "structure_is_from": "the Materials Project"}, {"formula": "TiRu", "space_group": "Pm-3m", "share_of_atoms": 0.4, "formation_energy_eV_per_atom": -0.839, "structure_is_from": "the Materials Project"}], "energy_above_that_mixture_meV_per_atom": 89}, "notes_on_the_results": {"notes": ["No lower state came from starting with parallel or opposed spins.", "It has no gap, as the valence and conduction bands overlap, by at least 0.30 eV."]}, "run_times": {"relaxation_and_ground_state": ["The learned potential PET-MAD, first guess at the structure, which DFT may not use (10 atoms): 10 s on 4 vCPUs (AMD EPYC).", "r²SCAN single point, 10 runs: from 5 s (10 atoms, 216 k-points, light settings) to 78 s (20 atoms, 108 k-points, spin-polarised, light settings) on 4 vCPUs, summing to 4.2 min.", "r²SCAN single point, 2 runs (20 atoms, spin-polarised, light settings): 10 s (108 k-points) and 21 s (5×5×5 k-mesh) on 16 vCPUs.", "r²SCAN relaxation (10 atoms, 252 k-points, 5 steps): 10 s on 4 vCPUs (AMD EPYC).", "r²SCAN single point with band energies, 2 runs (10 atoms, 300 k-points): 6 s (bands at 158 k-points) and 11 s (bands at 461 k-points) on 16 vCPUs (AMD EPYC).", "r²SCAN single point with band energies, 2 runs (10 atoms, 300 k-points): 10 s (bands at 7 k-points) and 20 s (bands at 14 k-points) on 4 vCPUs.", "Together these used 33 vCPU-minutes."]}}